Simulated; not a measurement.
{"formula": "CaRu2Ge2", "space_group": "I4/mmm", "property": "relaxed structure and formation energy", "method": {"name": "r²SCAN", "program": "dft", "known_error": "On alloys and other crystals with few anions or none in our tests, it missed measured formation enthalpies by 0.05 eV per atom and volumes by 1.5% on average."}, "notes": ["A learned potential took the relaxation's first steps, and DFT finished it. No distortion of lower symmetry was looked for, except any that an order of spins or orbitals brings, so the crystal may be unstable against one.", "The hull is built from a list of measured and predicted phases of these elements, in the same method. Most of those were relaxed by a learned potential and then loosely by DFT, which in a few left the potential's cell as it was.", "In our tests the cohesive energies of 22 transition metals missed by 0.4 eV per atom on average, and a compound carries its elements' errors in proportion.", "The states at the Fermi level are averaged over about 0.1 eV.", "The formation energy is relative to fcc Ca, hcp Ru and diamond Ge."], "values": {"formation_energy_eV_per_atom": -0.56, "energy_above_hull_meV_per_atom": 0, "cohesive_energy_eV_per_atom": 5.05, "band_gap_eV": 0.0, "states_at_fermi_level_per_eV_per_atom": 0.38, "unenhanced_sommerfeld_coefficient_mJ_per_K2_per_mol_of_atoms": 0.89, "density_g_per_cm3": 7.13, "volume_Å3_per_atom": 18.05, "magnetic_order": "none", "dimensions_of_bonding": 3, "is_polar": false, "nearest_neighbours_Å": {"Ru–Ge": 2.42, "Ca–Ru": 3.27}, "neighbours": {"Ca": "8 Ru at 3.27 Å and 8 Ge at 3.29 Å [2 more Ge at 3.64 Å]", "Ru": "4 Ge at 2.42 Å, 4 Ru at 3.01 Å and 4 Ca at 3.27 Å", "Ge": "4 Ru at 2.42 Å, 1 Ge at 2.66 Å and 4 Ca at 3.29 Å [1 more Ca at 3.64 Å]"}, "lowest_mixture_of_other_formulas": [{"formula": "Ca3Ru4Ge4", "space_group": "I-43m", "share_of_atoms": 0.733, "formation_energy_eV_per_atom": -0.558, "structure_is_from": "Alexandria"}, {"formula": "Ru2Ge3", "space_group": "Pbcn", "share_of_atoms": 0.222, "formation_energy_eV_per_atom": -0.326, "structure_is_from": "the Materials Project"}, {"formula": "Ru", "share_of_atoms": 0.044}], "energy_above_that_mixture_meV_per_atom": -78}, "structure": {"cell": {"a": 4.259, "c": 9.948}, "sites": [["Ca", "2a", 0, 0, 0], ["Ru", "4d", 0, 0.5, 0.25], ["Ge", "4e", 0, 0, 0.3662]], "relaxed_in": "r²SCAN", "before_relaxation": {"source": "a calculated one from the Materials Project", "space_group": "I4/mmm", "cell": {"a": 4.261, "c": 9.969}, "sites": [["Ca", "2a", 0, 0, 0], ["Ru", "4d", 0, 0.5, 0.25], ["Ge", "4e", 0, 0, 0.3663]]}}, "notes_on_the_results": {"notes": ["Learned potentials relaxed some other structures of this formula and put them higher, and DFT didn't calculate them, so one may still be lower. The nearest is in space group Fddd, and is estimated to lie about 50 meV per atom higher.", "The relaxed crystal is itself among the listed phases, one from the Materials Project, and the Materials Project or the COD lists a sample in its space group.", "No lower state came from starting with parallel spins."]}, "run_times": {"relaxation_and_ground_state": ["r²SCAN single point, 5 runs (5 atoms): from 4 s (400 k-points, light settings) to 15 s (400 k-points, spin-polarised, light settings) on 4 vCPUs, summing to 44 s.", "r²SCAN relaxation (5 atoms, 400 k-points, 4 steps): 14 s on 4 vCPUs (AMD EPYC).", "r²SCAN single point with band energies (5 atoms, 512 k-points, bands at 210 k-points): 9 s on 4 vCPUs (AMD EPYC).", "Together these used 4.5 vCPU-minutes."]}}